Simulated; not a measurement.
{"title": "Sb in place of Si, by its depth in Si(001)-2×1, with its top layer of Ge", "sort": "surface segregation", "process": "epitaxy on Si from the vapour, or its doping, pretreatment or contamination", "equation": "Sb (deep) + Si (shallow) → Sb (shallow) + Si (deep)", "surface": "Si(001)-2×1, with its top layer of Ge: rows of dimers, eight to a cell. It is clean.", "series": [{"series": "surface segregation, as the dopant changes (crystal: Si; face: (001)-2×1; cover: none; top layers: with its top layer of Ge; where the dopant replaces only Si, whose outermost layer is the buried second one)", "what_changes": "the dopant", "here": "Sb"}, {"series": "surface segregation, as the top layers change (dopant: Sb; crystal: Si; face: (001)-2×1; cover: none)", "what_changes": "the top layers", "here": "with its top layer of Ge, where the dopant replaces only Si, whose outermost layer is the buried second one"}], "method": {"slab": "The slab has 14 atomic layers, and was built at the bulk's r²SCAN+rVV10 lattice constants. Its lowest two layers are held, as is the underside's ending of H. The top's reconstruction and cover were chosen, and weren't tested against others. The dopant was relaxed from the lattice's sites. No other form, such as an interstitial, was searched for. For this record DFT relaxed all but the 64 held atoms of the slab's 256 (Ge₁₆Si₂₀₇SbH₃₂), in a periodic cell of 15.37 by 15.37 Å at 90° (2.36 nm²) that is 32.5 Å high.", "dft": "Plane-wave PAW DFT in our DFT code, with a cutoff of 510 eV (around which the plane waves fade out), the single k-point (0.25, 0.25), Gaussian smearing of 0.02 eV and a dipole correction. Structures were converged on r²SCAN+rVV10's own forces, to 0.03 eV/Å unless a doubt says otherwise, by our optimiser, in which a learned potential only chooses the next point. Each energy is then a single point with a search for lower electronic states, magnetic ones included. The values in HSE06-D3(BJ), rev-vdW-DF2 and RPBE are such single points on r²SCAN+rVV10's structures, and not those methods' own minima or saddles. RPBE has no dispersion term, so can put a state that dispersion binds, as it does a large adsorbed molecule, far too high. The values on a finer k-mesh are single points on the same structures.", "search": "Each slab was relaxed by DFT from the built lattice, with no search for rebuilt forms, so a lower form may exist.", "warnings": "The optimiser's points go through the program's interface for dynamics, which can warn of a trajectory's energy whenever the search jumps to an unrelated structure. A real change of electronic state at a given structure shows against its single point, and is then listed as a doubt."}, "known_errors": ["This sort of step missed our check against measurements. Against 6 measured segregation enthalpies on Si(001) and Ge(001), r²SCAN+rVV10 was off by 0.29 eV on average (53% of their mean size), and too low in 4. On the same structures the error was 0.30 eV (53%) in HSE06-D3(BJ), 0.26 eV (47%) in rev-vdW-DF2, 0.28 eV (51%) in RPBE. Of 9 differences over 0.3 eV between those cases, r²SCAN+rVV10 had the right sign in 8, and was off by 0.39 eV (72%) on average. The references are all one laboratory's, from growth that may not have reached equilibrium, and no compound was checked.", "On our structures, mostly of non-metals, VASP's single points repeated 133 of r²SCAN+rVV10's barriers to 0.008 eV on average (1% of their mean size), and 159 reaction energies to 0.012 eV (1%). A finer k-mesh moved such values by under 0.01 eV on average (under 1%), and by 0.17 eV at most.", "Segregation energies can depend more on the k-mesh than that average, where the dopant gives a carrier. A dopant can also give its carrier to the surface's own states, and its energy then needn't have levelled off by the deep reference's layer.", "Energies are electronic ones, extrapolated to no smearing, with no zero-point, thermal or entropy terms and no spin–orbit coupling. They hold for this slab and coverage, and the slab's size wasn't varied for this case."], "doubts": ["Some of these results are doubtful; see the notes after them."], "values": [{"quantity": "segregation energy to the second atomic layer", "definition": "The neutral slab's energy with the Sb atom there, less that with it in the ninth atomic layer, so it's negative where the shallower site is favoured. There is one Sb atom to 236 Å² of the face, so neither state is the dilute bulk's. A state whose carrier was spread out was also relaxed from the structure and moments of one in which it's trapped.", "eV": {"r²SCAN+rVV10": -0.73, "HSE06-D3(BJ)": -0.73, "rev-vdW-DF2": -0.7, "RPBE": -0.74, "r²SCAN+rVV10 on a finer k-mesh": -0.64}, "agreement": "The slab's 3 methods with dispersion agree on the sign, and span 0.03 eV, or 4% of r²SCAN+rVV10's value. RPBE, without dispersion, has the same sign as r²SCAN+rVV10."}, {"quantity": "segregation energy to the third atomic layer (between the dimer rows)", "definition": "As for the value before, at this site.", "eV": {"r²SCAN+rVV10": -0.35, "HSE06-D3(BJ)": -0.33, "rev-vdW-DF2": -0.34, "RPBE": -0.35, "r²SCAN+rVV10 on a finer k-mesh": -0.35}, "agreement": "The slab's 3 methods with dispersion agree on the sign, and span 0.02 eV, or 6% of r²SCAN+rVV10's value. RPBE, without dispersion, has the same sign as r²SCAN+rVV10."}, {"quantity": "segregation energy to the third atomic layer (under a dimer row)", "definition": "As for the value before, at this site.", "eV": {"r²SCAN+rVV10": -0.18, "HSE06-D3(BJ)": -0.13, "rev-vdW-DF2": -0.18, "RPBE": -0.17, "r²SCAN+rVV10 on a finer k-mesh": -0.16}, "agreement": "The slab's 3 methods with dispersion agree on the sign, and span 0.05 eV, or 28% of r²SCAN+rVV10's value. RPBE, without dispersion, has the same sign as r²SCAN+rVV10."}, {"quantity": "segregation energy to the fourth atomic layer (between the dimer rows)", "definition": "As for the value before, at this site.", "eV": {"r²SCAN+rVV10": -0.32, "HSE06-D3(BJ)": -0.32, "rev-vdW-DF2": -0.3, "RPBE": -0.31, "r²SCAN+rVV10 on a finer k-mesh": -0.32}, "agreement": "The slab's 3 methods with dispersion agree on the sign, and span 0.02 eV, or 6% of r²SCAN+rVV10's value. RPBE, without dispersion, has the same sign as r²SCAN+rVV10."}, {"quantity": "segregation energy to the fourth atomic layer (under a dimer row)", "definition": "As for the value before, at this site.", "eV": {"r²SCAN+rVV10": -0.21, "HSE06-D3(BJ)": -0.21, "rev-vdW-DF2": -0.19, "RPBE": -0.18, "r²SCAN+rVV10 on a finer k-mesh": -0.21}, "agreement": "The slab's 3 methods with dispersion agree on the sign, and span 0.02 eV, or 10% of r²SCAN+rVV10's value. RPBE, without dispersion, has the same sign as r²SCAN+rVV10."}, {"quantity": "segregation energy to the sixth atomic layer", "definition": "As for the value before, at this site.", "eV": {"r²SCAN+rVV10": -0.13, "HSE06-D3(BJ)": -0.14, "rev-vdW-DF2": -0.12, "RPBE": -0.12, "r²SCAN+rVV10 on a finer k-mesh": -0.13}, "agreement": "The slab's 3 methods with dispersion agree on the sign, and span 0.02 eV, or 15% of r²SCAN+rVV10's value. RPBE, without dispersion, has the same sign as r²SCAN+rVV10."}], "notes": ["HSE06-D3(BJ)'s values are less sure, since the program warned of the state “Sb in the third atomic layer (between the dimer rows)”, the state “Sb in the third atomic layer (under a dimer row)”, the state “Sb in the fourth atomic layer (between the dimer rows)”, the state “Sb in the fourth atomic layer (under a dimer row)”, the state “Sb in the sixth atomic layer” and the state “Sb in the ninth atomic layer” (gap may close)."], "states": {"about": "All of these are r²SCAN+rVV10's, unless a key names another method. An atom's number is its place in the cell, and a bonded neighbour is any atom within about 1.3 times the sum of the covalent radii, which at a saddle can be a mere contact. Bader's charges are left out where their basins were doubtful, and on a slab with covalent bonds between like atoms, where their signs can mislead. Löwdin's are on another scale, and are too positive by the electrons that their orbitals miss, as their mean shows. Atoms' moments are Hirshfeld's. A slab's gap and edges are those of the whole thin slab at its k-points, surface states and underside included, so they aren't the material's own. Those points omit Γ, so they can overstate even the slab's gap, and serve only to compare states. The dipole is the whole cell's, and is positive where its positive end is on top.", "each": [{"state": "Sb in the second atomic layer", "formula": "Ge₁₆Si₂₀₇SbH₃₂", "forms_relaxed_by_dft": 5, "bonded_neighbours_Å": {"Sb23": "Si39 2.57, Si38 2.58, Ge11 2.69, Ge7 2.70"}, "loewdin_charges_e": {"Sb23": 0.34, "mean of all atoms": 0.04}, "moments_muB": {"cell": 1.0, "Ge12": 0.5}, "gap_eV": {"r²SCAN+rVV10": 0.57, "HSE06-D3(BJ)": 0.85}, "band_edges_from_the_vacuum_eV": {"r²SCAN+rVV10": {"highest_filled": -5.07, "lowest_empty": -4.5}, "HSE06-D3(BJ)": {"highest_filled": -5.11, "lowest_empty": -4.26}}, "dipole_e_Å": -0.14, "positions_Å": "Ge7 8.25 3.68 25.06; Ge11 8.17 7.90 25.10; Sb23 7.73 5.80 23.48; Si38 5.64 5.77 21.97; Si39 9.65 5.77 21.78"}, {"state": "Sb in the third atomic layer (between the dimer rows)", "formula": "Ge₁₆Si₂₀₇SbH₃₂", "forms_relaxed_by_dft": 5, "bonded_neighbours_Å": {"Sb38": "Si23 2.58, Si22 2.58, Si54 2.59, Si58 2.59"}, "loewdin_charges_e": {"Sb38": 0.34, "mean of all atoms": 0.04}, "moments_muB": {"cell": 1.0}, "gap_eV": {"r²SCAN+rVV10": 0.16, "HSE06-D3(BJ)": 0.21}, "band_edges_from_the_vacuum_eV": {"r²SCAN+rVV10": {"highest_filled": -4.61, "lowest_empty": -4.45}, "HSE06-D3(BJ)": {"highest_filled": -4.45, "lowest_empty": -4.24}}, "dipole_e_Å": -0.2, "positions_Å": "Si22 3.56 5.91 23.46; Si23 7.97 5.62 23.46; Sb38 5.77 5.77 22.12; Si54 5.75 3.70 20.56; Si58 5.79 7.83 20.56"}, {"state": "Sb in the third atomic layer (under a dimer row)", "formula": "Ge₁₆Si₂₀₇SbH₃₂", "forms_relaxed_by_dft": 2, "bonded_neighbours_Å": {"Sb39": "Si55 2.55, Si59 2.55, Si24 2.59, Si23 2.59, Ge8 3.25, Ge11 3.25"}, "loewdin_charges_e": {"Sb39": 0.39, "mean of all atoms": 0.04}, "moments_muB": {"cell": 1.0, "Ge8": 0.17, "Ge11": 0.17}, "gap_eV": {"r²SCAN+rVV10": 0.17, "HSE06-D3(BJ)": 0.28}, "band_edges_from_the_vacuum_eV": {"r²SCAN+rVV10": {"highest_filled": -4.64, "lowest_empty": -4.46}, "HSE06-D3(BJ)": {"highest_filled": -4.52, "lowest_empty": -4.24}}, "dipole_e_Å": -0.21, "positions_Å": "Ge8 10.64 3.82 24.21; Ge11 8.58 7.71 24.21; Si23 7.64 5.65 23.50; Si24 11.58 5.88 23.50; Sb39 9.61 5.77 21.82; Si55 9.60 3.67 20.37; Si59 9.62 7.86 20.36"}, {"state": "Sb in the fourth atomic layer (between the dimer rows)", "formula": "Ge₁₆Si₂₀₇SbH₃₂", "forms_relaxed_by_dft": 5, "bonded_neighbours_Å": {"Sb58": "Si75 2.57, Si38 2.58, Si42 2.58, Si74 2.58"}, "loewdin_charges_e": {"Sb58": 0.34, "mean of all atoms": 0.04}, "moments_muB": {"cell": 1.0}, "gap_eV": {"r²SCAN+rVV10": 0.15, "HSE06-D3(BJ)": 0.22}, "band_edges_from_the_vacuum_eV": {"r²SCAN+rVV10": {"highest_filled": -4.63, "lowest_empty": -4.48}, "HSE06-D3(BJ)": {"highest_filled": -4.47, "lowest_empty": -4.25}}, "dipole_e_Å": -0.28, "positions_Å": "Si38 5.75 5.59 22.20; Si42 5.75 9.78 22.20; Sb58 5.79 7.69 20.69; Si74 3.75 7.69 19.10; Si75 7.81 7.69 19.09"}, {"state": "Sb in the fourth atomic layer (under a dimer row)", "formula": "Ge₁₆Si₂₀₇SbH₃₂", "forms_relaxed_by_dft": 2, "bonded_neighbours_Å": {"Sb59": "Si76 2.54, Si75 2.55, Si43 2.56, Si39 2.57"}, "loewdin_charges_e": {"Sb59": 0.31, "mean of all atoms": 0.04}, "moments_muB": {"cell": 1.0, "Ge11": 0.17, "Ge8": 0.12, "Ge16": 0.12}, "gap_eV": {"r²SCAN+rVV10": 0.18, "HSE06-D3(BJ)": 0.29}, "band_edges_from_the_vacuum_eV": {"r²SCAN+rVV10": {"highest_filled": -4.67, "lowest_empty": -4.5}, "HSE06-D3(BJ)": {"highest_filled": -4.56, "lowest_empty": -4.27}}, "dipole_e_Å": -0.27, "positions_Å": "Si39 9.60 5.57 21.98; Si43 9.60 9.80 21.98; Sb59 9.63 7.69 20.52; Si75 7.51 7.69 19.11; Si76 11.75 7.69 19.12"}, {"state": "Sb in the sixth atomic layer", "formula": "Ge₁₆Si₂₀₇SbH₃₂", "forms_relaxed_by_dft": 5, "bonded_neighbours_Å": {"Sb87": "Si102 2.55, Si75 2.56, Si71 2.56, Si103 2.56"}, "loewdin_charges_e": {"Sb87": 0.34, "mean of all atoms": 0.04}, "moments_muB": {"cell": 1.0}, "gap_eV": {"r²SCAN+rVV10": 0.14, "HSE06-D3(BJ)": 0.22}, "band_edges_from_the_vacuum_eV": {"r²SCAN+rVV10": {"highest_filled": -4.64, "lowest_empty": -4.49}, "HSE06-D3(BJ)": {"highest_filled": -4.48, "lowest_empty": -4.26}}, "dipole_e_Å": -0.48, "positions_Å": "Si71 7.63 3.68 19.34; Si75 7.67 7.85 19.34; Sb87 7.66 5.77 17.86; Si102 5.60 5.77 16.35; Si103 9.77 5.77 16.41"}, {"state": "Sb in the ninth atomic layer", "formula": "Ge₁₆Si₂₀₇SbH₃₂", "forms_relaxed_by_dft": 5, "bonded_neighbours_Å": {"Sb139": "Si122 2.55, Si151 2.55, Si155 2.55, Si123 2.56"}, "loewdin_charges_e": {"Sb139": 0.34, "mean of all atoms": 0.04}, "moments_muB": {"cell": 1.0}, "gap_eV": {"r²SCAN+rVV10": 0.12, "HSE06-D3(BJ)": 0.2}, "band_edges_from_the_vacuum_eV": {"r²SCAN+rVV10": {"highest_filled": -4.64, "lowest_empty": -4.51}, "HSE06-D3(BJ)": {"highest_filled": -4.48, "lowest_empty": -4.28}}, "dipole_e_Å": -0.78, "positions_Å": "Si122 5.60 7.69 15.24; Si123 9.77 7.69 15.28; Sb139 7.69 7.69 13.79; Si151 7.69 5.61 12.31; Si155 7.69 9.77 12.31"}]}, "notes_on_the_results": {"doubts": ["In the deep reference the dopant's carrier is spread out, while with the dopant in some shallower sites it's trapped on one other atom. Those values include that trapping, which a hybrid tends to favour.", "In the deep reference the dopant's carrier lies mostly on atoms of the surface. So that is no neutral dopant in the bulk, and each value depends on the reference's depth, through the two charges' attraction."]}, "run_times": ["a run of our DFT code that needed more memory, 29 runs (256 atoms): 352 to 2,345 s each on 16 vCPUs (AMD EPYC, Intel Xeon).", "r²SCAN+rVV10 relaxation in our DFT code, with the learned potential PET-MAD choosing the steps, 29 runs (256 atoms): 262 to 1,332 s each on 32 vCPUs (AMD EPYC, Intel Xeon).", "r²SCAN+rVV10 single point in our DFT code, with a search for lower electronic states, 29 runs (256 atoms): 357 to 1,770 s each on 16 vCPUs (AMD EPYC, Intel Xeon, Intel Xeon 6975P-C).", "rev-vdW-DF2 single point in our DFT code, with a search for lower electronic states, 7 runs (256 atoms): 502 to 1,734 s each on 16 vCPUs (AMD EPYC, Intel Xeon).", "RPBE single point in our DFT code, with a search for lower electronic states, 7 runs (256 atoms): 362 to 1,643 s each on 16 vCPUs (AMD EPYC, Intel Xeon).", "HSE06-D3(BJ) single point in our DFT code, with a search for lower electronic states, 6 runs (256 atoms): 42 to 55 s each on one H100.", "a run of our DFT code that needed more memory, 7 runs (256 atoms): 605 to 1,970 s each on 60 vCPUs (AMD EPYC).", "r²SCAN+rVV10 single point in our DFT code, with a search for lower electronic states, 7 runs (256 atoms): 957 to 2,005 s each on 32 vCPUs (AMD EPYC).", "HSE06-D3(BJ) single point in our DFT code, with a search for lower electronic states (256 atoms): 940 s on 32 vCPUs (AMD EPYC)."]}